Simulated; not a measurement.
{"formula": "BaCa3Al8", "space_group": "R3m", "property": "electric field gradients and quadrupole couplings", "method": {"name": "r²SCAN", "program": "dft", "known_error": "In our tests on 74 crystals, 83 quadrupole couplings of various elements lay typically 10% from the measured ones, and within 25% four times in five, though small ones can be far off."}, "notes": ["The gradients are for atoms at rest. Vzz is the tensor's principal value of largest size. A coupling is the size of eQVzz/h, for the isotope's tabulated quadrupole moment Q (Stone, IAEA, INDC(NDS)-0833, 2021). A site's number counts its element's sites in the structure's order."], "caution": "Some of these results are doubtful; see the notes after them.", "values": {"sites": {"Ba": {"Vzz_1e21_V_per_m2": -1.56, "asymmetry": 0.0, "isotope": "137Ba", "quadrupole_coupling_size_MHz": 8.93, "highest_NQR_line_MHz": 4.46}, "Ca1": {"Vzz_1e21_V_per_m2": 0.4, "asymmetry": 0.0, "isotope": "43Ca", "quadrupole_coupling_size_MHz": 0.391, "highest_NQR_line_MHz": 0.084}, "Ca2": {"Vzz_1e21_V_per_m2": 0.15, "asymmetry": 0.0, "isotope": "43Ca", "quadrupole_coupling_size_MHz": 0.149, "highest_NQR_line_MHz": 0.032}, "Ca3": {"Vzz_1e21_V_per_m2": -0.3, "asymmetry": 0.0, "isotope": "43Ca", "quadrupole_coupling_size_MHz": 0.297, "highest_NQR_line_MHz": 0.064}, "Al1": {"Vzz_1e21_V_per_m2": 1.15, "asymmetry": 0.0, "Vzz_axis": "along c", "isotope": "27Al", "quadrupole_coupling_size_MHz": 4.06, "highest_NQR_line_MHz": 1.22}, "Al2": {"Vzz_1e21_V_per_m2": 0.3, "asymmetry": 0.0, "Vzz_axis": "along c", "isotope": "27Al", "quadrupole_coupling_size_MHz": 1.06, "highest_NQR_line_MHz": 0.319}, "Al3": {"Vzz_1e21_V_per_m2": 0.75, "asymmetry": 0.55, "Vzz_axis": "at 42° to its shortest bond (to Al)", "isotope": "27Al", "quadrupole_coupling_size_MHz": 2.64, "highest_NQR_line_MHz": 0.753}, "Al4": {"Vzz_1e21_V_per_m2": 0.77, "asymmetry": 0.46, "Vzz_axis": "at 28° to its shortest bond (to Al)", "isotope": "27Al", "quadrupole_coupling_size_MHz": 2.72, "highest_NQR_line_MHz": 0.785}}}, "structure": {"cell": {"a": 5.743, "c": 28.19}, "sites": [["Ba", "3a", 0, 0, 0], ["Ca", "3a", 0, 0, 0.1258], ["Ca", "3a", 0, 0, 0.5005], ["Ca", "3a", 0, 0, 0.6242], ["Al", "3a", 0, 0, 0.3127], ["Al", "3a", 0, 0, 0.8125], ["Al", "9b", 0.1658, 0.8342, 0.3988], ["Al", "9b", 0.1673, 0.8327, 0.8936]], "relaxed_in": "r²SCAN", "starting_structure": "a calculated one from the Alexandria database"}, "ground_state": {"method": "r²SCAN", "program": "dft", "energy_above_hull_meV_per_atom": 45, "magnetic_order": "none"}, "notes_on_the_results": {"notes": ["At Al2, a coarser mesh of k-points changes the gradient by 8%.", "By Löwdin's projections, Al1's p orbital along the axis of Vzz holds 0.62 electrons, and the two across it 0.77 each on average; Al3's p orbital along the axis of Vzz holds 0.65 electrons, and the two across it 0.79 each on average; Al4's p orbital along the axis of Vzz holds 0.65 electrons, and the two across it 0.80 each on average. These counts move charge from anions to cations, so they compare only between sites with like neighbours, and to about 0.03 electron. In our tests an imbalance of under 0.2 electron followed the gradient poorly.", "At Ba, Ca1, Ca2 and Ca3, a coarser mesh of k-points may change the gradient by up to a quarter, or by 0.04 × 10²¹ V/m² where it is small."]}, "run_times": {"this_property": ["r²SCAN single point with electric field gradients (12 atoms, 864 k-points): 10 s on 16 vCPUs (AMD EPYC).", "r²SCAN single point with electric field gradients (12 atoms, 392 k-points): 17 s on 4 vCPUs (AMD EPYC).", "r²SCAN single point (12 atoms, 392 k-points): 14 s on 4 vCPUs (AMD EPYC).", "Together these used 4.7 vCPU-minutes."]}}